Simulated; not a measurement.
{"formula": "Au3GaSn2", "space_group": "I4/mmm", "property": "Mössbauer parameters", "of": {"nucleus": "119Sn"}, "method": {"name": "r²SCAN", "program": "dft", "known_error": "In our tests its isomer shifts missed 27 measured ones by 0.12 mm/s on average, and its splittings were typically a quarter off, and too large for tin(II)."}, "notes": ["The parameters are for atoms at rest. Velocities are for the γ ray of 23.87 keV. The splitting has the sign of eQVzz, for the excited level's tabulated quadrupole moment Q of −132 mb (Stone, IAEA, INDC(NDS)-0833, 2021).", "The isomer shift is against CaSnO₃ or SnO₂, from the density at the nucleus by a straight line that is fitted to the measured shifts of 27 sites. How well it ranks similar crystals hasn't been tested.", "Spin–orbit coupling is left out, which can move the gradients at and beside Au and Sn. In our tests it moved some heavy elements' by next to nothing, and Bi's in Bi₂Se₃ by over half."], "values": {"sites": {"Sn": {"isomer_shift_mm_per_s": 2.38, "quadrupole_splitting_mm_per_s": 0.05, "Vzz_1e21_V_per_m2": -0.6, "asymmetry": 0, "Vzz_axis": "along c (towards a neighbouring Au)"}}}, "structure": {"cell": {"a": 3.986, "c": 16.531}, "sites": [["Au", "2a", 0, 0, 0], ["Au", "4e", 0, 0, 0.3421], ["Ga", "2b", 0, 0, 0.5], ["Sn", "4e", 0, 0, 0.1689]], "relaxed_in": "r²SCAN", "starting_structure": "a calculated one from the Alexandria database"}, "ground_state": {"method": "r²SCAN", "program": "dft", "energy_above_hull_meV_per_atom": 85, "magnetic_order": "none"}, "notes_on_the_results": {"notes": ["At Sn, a coarser mesh of k-points changes the quadrupole splitting by 0.01 mm/s.", "By Löwdin's projections, Sn's valence shell holds 1.71 s and 2.54 p electrons, of which the p orbital along the axis of Vzz holds 0.85 electrons, and the two across it 0.85 each on average. These counts move charge from anions to cations, so they compare only between sites with like neighbours, and to about 0.03 electron. In our tests an imbalance of under 0.2 electron followed the gradient poorly. In a few test crystals an s electron was worth about +3.6 mm/s of shift, and a p electron −0.4."]}, "run_times": {"this_property": ["r²SCAN single point with electric field gradients (6 atoms, 3,087 k-points): 12 s on 16 vCPUs (AMD EPYC).", "r²SCAN single point with electric field gradients (6 atoms, 1,600 k-points): 22 s on 4 vCPUs (AMD EPYC).", "r²SCAN single point (6 atoms, 675 k-points): 12 s on 4 vCPUs (AMD EPYC).", "Together these used 5.5 vCPU-minutes."]}}